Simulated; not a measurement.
{"material": "amorphous Si₈₈Al₇Ca₅ oxynitride with 51% N", "family": "silicate glasses and oxynitrides", "design": {"base": "Si", "second": "Ca", "second_percent": 5, "third": "Al", "third_percent": 7, "fourth": null, "fourth_percent": 0, "nitrogen": 51}, "nominal_atomic_percent": {"Al": 2.77, "Ca": 1.98, "N": 30.81, "O": 29.6, "Si": 34.84}, "method": "One cell of this glass, which learned potentials quenched from the melt and DFT then relaxed. One cell's values scatter about the glass's. Springs kept the hot anions from pairing. So fast a quench leaves more disorder than a real glass has, and the composition may really crystallise or unmix. VASP then calculated the cells in r²SCAN+rVV10 at one k-point, without spin. A cell counts as relaxed if no force is over 0.15 eV/Å. A learned potential proposes how the ions follow a strain or a field, and directions in which it slides are pinned. That can leave one cell's modulus a fifth too high. The moduli are Voigt's averages, an upper bound. Neighbours are counted within 1.32 times the cation's usual distance to its three nearest anions, and their means are over the cations. The mean bond length averages each kind of bond's median. The formation energy is from the elements' crystals and molecules, whose runs had their own cutoff and k-meshes, with no correction. The electrons' responses are plain r²SCAN's. The spectrum is of independent electrons on a finer mesh, with the empty bands raised by HSE06's shift. Tauc's line is fitted where α is 30,000 to 200,000 per cm, and no gap is given where it ends well below the cells' lowest transitions. The index is at 633 nm, from ε∞ in a finite field, with that spectrum's dispersion.", "check_against_measurements": {"summary": "Against measurements on dense films and bulk glasses of oxides and oxynitrides, this method's mean error, and its root-mean-square error in a change, were: density 1% low and 5% (45 cases); Young's modulus 18% low and 21% (29 cases); index 1% high and 3% (34 cases); dielectric constant κ 3% low and 37% (76 cases); Tauc gap 13% low and 23% (31 cases, and 1 with no value). Over amorphous materials of all sorts, they were 1% high and 2% for 50 bond lengths, and 1% high and 13% for 53 coordination numbers. No formation energy or thermal conductivity was compared.", "properties": {"density": {"bar": "met", "least_change_taken_as_resolved": "12%"}, "Young's modulus": {"bar": "missed, with an error in a change of 21% (23% among films), against a bar of 11% and 64% for predicting no change", "least_change_taken_as_resolved": "26%"}, "refractive index": {"bar": "missed, with an error in a change of 4.1% among films, against a bar of 3.5% and 19% for predicting no change", "least_change_taken_as_resolved": "7%"}, "dielectric constant κ": {"bar": "missed, with an error in a change of 37% (45% among films), against a bar of 15% and 90% for predicting no change", "least_change_taken_as_resolved": "57%"}, "Tauc gap": {"bar": "missed, with an error in a change of 23%, against a bar of 9% and 39% for predicting no change", "least_change_taken_as_resolved": "26%"}, "mean bond length": {"bar": "missed, with an error in a change of 2.7% among films, against a bar of 2% and 22% for predicting no change", "least_change_taken_as_resolved": "4%"}, "mean coordination number": {"bar": "missed, with an error in a change of 13% (15% among films), against a bar of 10% and 69% for predicting no change", "least_change_taken_as_resolved": "17%"}}}, "atoms_in_the_cell": {"Al": 3, "Ca": 2, "N": 31, "O": 30, "Si": 35}, "density_g_per_cm3": 2.924, "youngs_modulus_gpa": 180.462, "mean_coordination": 4.075, "mean_bond_length_angstrom": 1.755, "formation_energy_ev_per_atom": -1.97, "static_dielectric_constant": 7.474, "refractive_index": 1.827, "tauc_gap_ev": 4.886, "bulk_modulus_gpa": 124.5, "shear_modulus_gpa": 71.702, "electronic_dielectric_constant": 3.264, "hse06_gap_between_levels_at_gamma_ev": 3.486, "failures": [], "structure_from_the_learned_potential": {"cubic_cell_side_angstrom": 10.546, "positions_angstrom": {"Al": [[2.942, 4.428, 2.923], [7.92, 3.156, 2.354], [5.087, 0.65, 6.325]], "Ca": [[1.78, 9.446, 3.914], [2.17, 2.687, 7.553]], "N": [[7.425, 4.838, 3.161], [9.402, 3.082, 0.77], [6.452, 8.732, 9.962], [1.921, 6.344, 9.438], [5.772, 6.93, 2.206], [3.158, 5.599, 1.514], [5.332, 5.538, 10.347], [3.464, 4.668, 4.778], [6.279, 0.663, 4.924], [8.801, 7.185, 3.08], [8.413, 1.945, 8.661], [5.805, 6.069, 5.351], [8.595, 10.025, 3.757], [10.43, 0.593, 9.834], [10.327, 5.444, 4.976], [4.688, 10.352, 0.071], [1.201, 2.98, 5.56], [5.526, 1.095, 8.179], [0.542, 0.851, 3.839], [3.917, 9.223, 8.525], [0.209, 8.462, 9.887], [6.427, 3.856, 8.987], [7.358, 2.64, 6.574], [1.413, 3.356, 2.779], [3.572, 6.814, 6.939], [5.735, 3.26, 4.616], [6.221, 8.554, 4.34], [0.499, 5.044, 0.936], [8.364, 2.214, 3.869], [7.968, 5.579, 0.644], [2.057, 10.252, 0.869]], "O": [[2.681, 1.011, 9.085], [0.116, 9.825, 7.446], [4.09, 2.196, 6.388], [3.945, 9.223, 2.625], [4.018, 7.717, 0.318], [4.499, 3.782, 2.456], [1.443, 2.487, 0.199], [6.389, 10.092, 2.194], [6.54, 2.546, 1.489], [10.466, 8.208, 5.049], [0.163, 7.251, 7.494], [4.257, 9.681, 6.025], [9.799, 5.722, 9.352], [4.368, 2.877, 10.508], [3.129, 1.992, 4.131], [2.032, 8.809, 6.271], [9.916, 3.621, 7.174], [9.425, 1.117, 6.015], [8.552, 9.116, 8.58], [7.914, 0.611, 0.304], [3.765, 7.327, 4.225], [7.384, 6.535, 8.701], [1.533, 4.949, 7.195], [4.08, 1.305, 1.984], [8.246, 7.122, 5.703], [3.641, 4.431, 8.487], [0.043, 9.215, 2.175], [6.475, 8.284, 7.12], [1.561, 7.528, 1.356], [8.3, 8.787, 1.189]], "Si": [[0.473, 8.519, 6.552], [2.691, 5.72, 8.015], [9.023, 1.615, 10.194], [0.939, 8.901, 0.844], [7.025, 2.183, 4.967], [7.526, 6.272, 2.243], [4.055, 3.036, 4.986], [9.514, 4.947, 0.228], [4.598, 6.355, 1.054], [3.731, 10.393, 1.452], [4.964, 8.037, 3.312], [4.255, 0.377, 9.045], [8.972, 2.312, 7.036], [1.46, 2.251, 4.101], [4.758, 8.771, 9.933], [6.27, 4.792, 4.337], [7.113, 9.798, 0.72], [10.025, 9.688, 8.934], [4.042, 6.136, 5.369], [1.842, 6.095, 0.641], [6.709, 7.553, 5.656], [9.494, 6.787, 4.685], [6.87, 10.072, 3.834], [6.771, 2.359, 8.175], [3.524, 8.611, 6.978], [1.528, 0.932, 10.309], [0.395, 4.354, 6.02], [9.48, 0.935, 4.333], [4.944, 2.602, 1.507], [0.339, 6.916, 9.061], [4.833, 4.109, 9.576], [0.632, 3.37, 1.333], [7.252, 8.154, 8.57], [9.075, 8.826, 2.623], [6.923, 5.397, 9.766]]}}, "structure_relaxed_by_dft": {"cubic_cell_side_angstrom": 10.534, "positions_angstrom": {"Al": [[2.936, 4.422, 2.92], [7.91, 3.153, 2.356], [5.079, 0.653, 6.318]], "Ca": [[1.801, 9.423, 3.918], [2.174, 2.691, 7.536]], "N": [[7.415, 4.831, 3.161], [9.386, 3.078, 0.788], [6.445, 8.71, 9.95], [1.913, 6.334, 9.433], [5.766, 6.917, 2.205], [3.156, 5.594, 1.52], [5.328, 5.527, 10.338], [3.481, 4.667, 4.755], [6.277, 0.662, 4.924], [8.793, 7.176, 3.076], [8.411, 1.949, 8.651], [5.796, 6.067, 5.353], [8.583, 10.016, 3.75], [10.416, 0.595, 9.834], [10.333, 5.449, 4.962], [4.69, 10.344, 0.065], [1.214, 2.979, 5.559], [5.524, 1.101, 8.165], [0.548, 0.838, 3.842], [3.904, 9.223, 8.512], [0.201, 8.45, 9.88], [6.423, 3.857, 8.969], [7.354, 2.64, 6.563], [1.411, 3.351, 2.793], [3.566, 6.811, 6.936], [5.731, 3.253, 4.612], [6.215, 8.543, 4.341], [0.496, 5.04, 0.941], [8.365, 2.213, 3.866], [7.962, 5.58, 0.64], [2.058, 10.24, 0.863]], "O": [[2.677, 1.019, 9.078], [0.131, 9.826, 7.444], [4.084, 2.197, 6.387], [3.934, 9.209, 2.622], [4.01, 7.71, 0.312], [4.488, 3.766, 2.455], [1.444, 2.486, 0.219], [6.376, 10.063, 2.194], [6.536, 2.544, 1.48], [10.447, 8.214, 5.034], [0.156, 7.25, 7.484], [4.236, 9.685, 6.006], [9.789, 5.698, 9.334], [4.365, 2.863, 10.489], [3.13, 1.967, 4.132], [2.026, 8.788, 6.253], [9.9, 3.632, 7.159], [9.417, 1.111, 6.012], [8.544, 9.113, 8.549], [7.894, 0.604, 0.296], [3.754, 7.326, 4.225], [7.379, 6.523, 8.672], [1.537, 4.948, 7.178], [4.081, 1.295, 1.984], [8.245, 7.121, 5.706], [3.632, 4.419, 8.478], [0.046, 9.217, 2.18], [6.456, 8.28, 7.115], [1.547, 7.518, 1.367], [8.295, 8.772, 1.183]], "Si": [[0.463, 8.518, 6.539], [2.685, 5.721, 8.011], [9.005, 1.61, 10.188], [0.935, 8.894, 0.847], [7.023, 2.18, 4.955], [7.516, 6.264, 2.245], [4.053, 3.026, 4.975], [9.505, 4.946, 0.233], [4.591, 6.349, 1.055], [3.729, 10.376, 1.446], [4.962, 8.03, 3.31], [4.253, 0.391, 9.037], [8.967, 2.316, 7.026], [1.462, 2.238, 4.108], [4.751, 8.761, 9.914], [6.245, 4.791, 4.325], [7.096, 9.775, 0.714], [10.012, 9.68, 8.928], [4.036, 6.134, 5.366], [1.842, 6.091, 0.649], [6.703, 7.543, 5.655], [9.483, 6.785, 4.675], [6.86, 10.06, 3.834], [6.767, 2.36, 8.158], [3.517, 8.608, 6.968], [1.524, 0.935, 10.302], [0.4, 4.35, 6.009], [9.474, 0.929, 4.33], [4.938, 2.591, 1.502], [0.33, 6.904, 9.048], [4.831, 4.102, 9.561], [0.629, 3.372, 1.351], [7.248, 8.145, 8.559], [9.067, 8.817, 2.622], [6.917, 5.394, 9.747]]}}, "run_times": ["melt and quench on the learned potential PET-MAD-S 1.6 (with VASP's single points, to correct its pressure), 6 runs (96 to 101 atoms): 5,523 to 5,953 s each on 4 vCPUs (AMD EPYC).", "r²SCAN+rVV10 relaxation in VASP, 6 runs (96 to 101 atoms): 192 to 388 s each on 16 vCPUs (AMD EPYC, Intel Xeon).", "r²SCAN response to a field in VASP, 4 runs (96 to 101 atoms): 364 to 616 s each on 16 vCPUs (AMD EPYC, Intel Xeon).", "r²SCAN+rVV10 force constants in VASP, 4 runs (96 to 101 atoms): 305 to 610 s each on 16 vCPUs (AMD EPYC, Intel Xeon).", "r²SCAN+rVV10 elastic constants in VASP, 6 runs (96 to 101 atoms): 335 to 1,183 s each on 16 vCPUs (AMD EPYC, Intel Xeon).", "HSE06 levels in VASP, 4 runs (96 to 101 atoms): 78 to 109 s each on 16 vCPUs (Intel Xeon).", "r²SCAN optical spectrum in VASP, 4 runs (96 to 101 atoms): 485 to 805 s each on 16 vCPUs (AMD EPYC, Intel Xeon)."]}